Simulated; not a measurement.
{"film": "WSi2", "face": "tetragonal WSi₂(112)", "precursor": "WCl6", "co_reactants": ["SiH3Cl"], "about": "A calculated cycle of thermal atomic layer deposition (ALD), in growth on one face of the film itself, so it says nothing of nucleation on another material. Its values are calculated, and use a measurement only where they say so. The precursor and the process may never have been tried, and volatility wasn't calculated. * marks an adsorbed species, (g) a gas and (s) a solid. Formulas show which atoms are joined, and no multiple bonds.", "caveat": "In rev-vdW-DF2's tests of this slab with Cl, CO and an adatom, a finer k-mesh than the energies' moved an energy of adsorption by up to 0.005 eV (0.3%), a wider cell (where the site was the same) by 0.04 eV (2.4%), and more held layers by 0.09 eV (5.5%), where the percentages are of those energies' mean size. Its outer atoms shift off their symmetric places, in patterns that lie within 0.02 eV a cell of one another. The film is taken to be this form of the crystal, though it may grow in another, or be amorphous.", "series": ["Thermal ALD on tetragonal WSi₂(112) with SiH3Cl, in which the metal's precursor changes", "Thermal ALD on tetragonal WSi₂(112) from WCl6, in which the co-reactant changes", "Thermal ALD from WCl6 and SiH3Cl, in which the film or its face changes"], "conditions": "WCl6 at 10 Pa for 2 s, then SiH3Cl at 100 Pa for 10 s, each followed by 5 s in vacuum.", "method": {"slab": "The slab was cut from the crystal at rev-vdW-DF2's lattice (a = 3.226, c = 7.858 Å), and is 8.4 Å thick, with its lowest 57% of atoms held and Si outermost. In rev-vdW-DF2 it had the lowest surface energy of 19 endings of 9 low-index faces that aren't polar, each in its smallest cell, at chemical potentials midway between those of the film's equilibria with its two neighbouring solids.", "dft": "Plane-wave PAW DFT in our DFT code. Each adsorbed fragment and each step was calculated alone on a slab about 11 to 14 Å wide. Learned potentials proposed poses and paths, and rev-vdW-DF2 gave the structures and the adsorbates' harmonic vibrations. r²SCAN+rVV10, optB88-vdW and RPBE are single points on those. optB88-vdW is close kin to rev-vdW-DF2, so their agreement shows little. RPBE has no dispersion, and can leave a molecule unbound on those structures, which acts as a false barrier to its landing, so its kinetics means little for bulky precursors.", "network": "The steps were listed by rule: the loss of each ligand, the scissions of small fragments, chosen transfers of H and of ligands, and the ways to volatile products. A step outside that list may be faster. A metal complex or silane that any of our cycles doses is taken only in the pose in which it lands, even where a step makes it on the face. Some have a form that is lower by 0.2 to about 2 eV, so such a step can be far too slow.", "rates": "Harmonic transition-state theory, on the adsorbates' own modes less a saddle's lowest, with those under 50 cm⁻¹ raised to that, and ideal gases with their full entropy. There's no tunnelling, and equivalent paths count once. Diffusion and a molecule's landing in its adsorbed state are assumed to have no barrier. An atom joins or leaves a solid, with no barrier, as a bare adatom. On a flat face a lone one usually lies well above the solid, so the last ligand may leave more easily at a real step or island. A metal atom can also do so with one of the face's O, as at a kink, and in a further run with one halogen. Either can give etching, which may or may not be real. Where DFT's layers of a compound film's own elements, or of Al or Zn, gather into islands, atoms also pass straight between those and the solids, which can speed etching as well as growth, though a step's values are a lone adatom's. Other atoms first have to leave theirs.", "simulation": "Our own mean-field rate equations, with 15 sites a nm² and nothing fitted to measurements, ran from the clean face for up to 100 cycles. Residues can go on building up for thousands, so even a growth that isn't marked as still changing may later fall, or stop. By-products never return, one with a metal, Si or B but no C or H leaves no faster than its vapour pressure in that functional allows (where it isn't also a reactant, and the calculated solids and 100 Pa of O2 can make it up; RPBE's is often many powers of ten above the others', and can give false etching), and the face keeps its structure. In a cycle, residues stay on top and block the face, and a solid that their chemical potentials favour is only noted. The precursor was also run by itself, on the steps that all its cycles on this face share, and once more with its metal's carbides, nitrides, oxides and phosphides free to grow and one atomic layer of the film within reach. Any carbon of its own can also become graphite, with no barrier, in a third such run, and in no other. In those three its own O, and its N except on a nitride, are crowded as its other fragments are. No other solid has a surface of its own, so the model can miss the growth of an oxide that ends a real window. The cycles ended sooner only where they repeated exactly, or were very slow to integrate. Any others are marked as still changing if their deposit varied by over 5% plus 0.005 atoms a nm² in the last 30, unless they swing. A swing's mean can depend on the time steps. The metal and each calculated compound of the film's two elements can grow, with no barrier to nucleation or to mixing, though a bare metal atom reaches a compound only through its pure solid, and one atomic layer of the earlier film can react in each cycle, or in the whole of a reactant's run by itself. Many windows rest on that depth. Si or B that nothing takes up stays adsorbed, so its dose limits itself by assumption. Bare foreign adatoms that are under 1e-20 a site name no solid, unless the face also holds islands of them, or bare carbon chains.", "crowding": "A fragment's binding weakens as in DFT's layers of it, or of one with the same two or more atoms other than H, and steeply beyond the densest, which a small cell can make too sharp for a large ligand. Any other, and NH3, is raised by the layer's spreading pressure times its van der Waals footprint, and if it's volatile by at most its binding. Any attraction in DFT's layers is left out, unless single atoms gather into islands. A gas with a calculated vapour pressure counts as volatile above 1e-4 Pa, a sharp switch that can itself start or stop the growth. Only this cycle's own layers lend their curves, so another cycle on this face may crowd the same fragment differently. A molecule that may lie on top of the layer takes almost no room, so one that evaporates slowly can pile up past a layer. A metal complex's saddle is raised as its reactants are, and any other by the mean of its two sides. There are no hydrogen bonds between unlike species, so NH3 and H2O are hindered too much. In 5678 of our rev-vdW-DF2 calculations of a fragment or a saddle in a layer of another, made after this rule was chosen, the mean rise was 0.52 eV, and 0.80 eV by this rule, whose mean error was 0.50 eV (77% of the rises' mean size). 40% of those layers were of O, CO, Cl or F, and 75% on pure metals. A full layer can jam, since a step's products need their whole size in it, which can give a false lack of growth. Growth can be very sensitive to those sizes: making one residue 7% smaller cut one cycle's a hundredfold, and giving fragments that differ only in H their own sizes, in place of one, moved some onsets by over 200 K, in several functionals alike. The model also assumes that H crowds only H, that bare metal atoms crowd only each other, that a co-reactant's own O, N, halogen, Si, B, Al or Zn species crowd only each other (but for O beside a halide or oxide precursor), and that all the rest crowd each other. In DFT's layers those groups do crowd each other. The assumption stands in for a real layer's defects and for reactions on top of it, so the groups' amounts can add up to more than a real face holds. One further run has a single group."}, "checks_against_measurements": ["This model missed our pass mark against published processes (70% of each outcome right, and temperatures within 50 K, better than guessing their median and 75% in order). So did an earlier version, whose cases guided its changes. It ran at its own doses, on flat faces, and is fitted to no case, but wasn't built blind to any. Growth counted, self-limited or not, at any temperature that the paper tried, unless one foreign solid stayed favoured. The figures are rev-vdW-DF2's. Its new cases are too few for a pass. Of 6 processes that grew the metal, it grew it in 3, but all of those are just old cases with one more dose. In 6 that grew an oxide or a nitride, it grew no metal, but nothing else either. For 7 precursors, its temperatures of decomposition were a mean 219 K from the published ones (42% of the absolute temperature; +162 K with its sign), or 120 K (23%; +40 K) if their carbon can become graphite, against 85 K for guessing their median. Many of the published ones are only upper bounds, and one is disputed. On the old cases, which are no test of the changes, it grew the metal in 19 of the 24 that did (RPBE in 4, and rev-vdW-DF2 in 2 if every adsorbate crowds every other), and wrongly in 3 of the 11 that didn't. It was off by 78 K (16%; +58 K) in 18 lowest reported temperatures of growth, against 47 K for guessing, and by 267 K (50%; +255 K) in 8 of decomposition, or 126 K (24%; +37 K) with graphite, against 86 K. Temperatures outside 50 to 650 °C count as those ends, and without graphite 9 of the 15 precursors didn't decompose below 650 °C. Most of the processes that grew the metal burn the ligands of Ru, Rh or Ir, and none confirms the model's growth from a chloride, or of a silicide or an aluminide.", "Against the tabulated enthalpies of 26 whole reactions of 12 precursors (halides, carbonyls and RuO₄), for each molecule of precursor, the mean absolute error was 1.57 eV (47% of the mean size) in rev-vdW-DF2, 1.59 (47%) in r²SCAN+rVV10, 1.94 (57%) in optB88-vdW and 1.76 (52%) in RPBE. Every one was too far uphill in every method, so the methods' spread doesn't show this error. VASP repeated three of them in all but RPBE, and was a further 0.05 to 0.36 eV uphill (2% to 13% of the error). In rev-vdW-DF2, 93 differences between them of over 0.3 eV (5.1 on average) were 15% off, and 95% had the right sign. So rev-vdW-DF2 missed our pass mark (0.5 eV and 15%). For 3 that burn two precursors' ligands, the mean absolute error was 5.53 eV (8.9% of the mean size) in rev-vdW-DF2, 4.46 (7.1%) in r²SCAN+rVV10, 5.67 (9.1%) in optB88-vdW and 4.88 (7.8%) in RPBE. So rev-vdW-DF2 missed our pass mark (the same).", "Against 15 barriers of small molecules on Ru, Rh, Ir and NiAl, derived from measurements (three are those of functionals that match molecular beams, one of them RPBE), the mean absolute error was 0.41 eV (46% of the mean size) in rev-vdW-DF2, 0.50 (55%) in r²SCAN+rVV10, 0.35 (39%) in optB88-vdW and 0.16 (18%) in RPBE. On average rev-vdW-DF2 put the 7 from the gas 0.56 eV (77%) too low, the 5 splittings on the surface 0.29 eV (31%) too low and the 3 recombinations 0.28 eV (22%) too high. In rev-vdW-DF2, 29 differences between them of over 0.2 eV (0.87 on average) were 58% off, and 86% had the right sign. So rev-vdW-DF2 missed our pass mark (0.2 eV and 25%, with differences under 50% off and 85% right in sign). RPBE met it. Trends between faces are barely tested. No measured case had a halogen, a precursor or a large ligand, or was on Mo or a silicide.", "Against 9 binding energies of H, O and small molecules on Ru, Rh and Ir, derived from measurements, the mean absolute error was 0.33 eV (29% of the mean size) in rev-vdW-DF2, 0.49 (43%) in r²SCAN+rVV10, 0.33 (29%) in optB88-vdW and 0.29 (25%) in RPBE. In rev-vdW-DF2, all of them were too strong. RPBE's error is mostly that of NH₃ and two alkanes, which it binds too weakly or not at all. In rev-vdW-DF2, 7 differences between them of over 0.2 eV (0.61 on average) were 25% off, and 100% had the right sign. So rev-vdW-DF2 missed our pass mark (0.2 eV and 25%, with differences under 50% off and 85% right in sign). Trends between faces are barely tested. No measured case had a halogen, a precursor or a large ligand, or was on Mo or a compound."], "this_network": {"fragments": 27, "steps": {"with a saddle": 29, "with no saddle on their lowest proposed path": 3, "with an estimated top": 2, "dropped, since a fragment of theirs falls apart by itself": 1}, "layers": 7}, "how_steps_are_given": "Each functional's list is the reaction energy and the barrier (electronic, in eV), and log10 of the rate constant per second at 200, 300 and 400 °C. All are for the bare face, and count from reactants that lie apart, so crowding changes them. A rate is the constant times each reactant's coverage, and a landing's is for one site at its dose's pressure. The bonds and the prefactor are rev-vdW-DF2's, and the prefactor goes with the electronic barrier at 300 °C. The lists of fastest steps rank only scissions, chosen transfers and desorption, and not additions or most other reverse steps, which may be faster.", "cycle": {"simulation": "rev-vdW-DF2's at 350 °C", "outcome": "self-limited growth; a dose converts or removes nearly all of the main solid within reach, so the amounts may depend on that assumed depth", "its last cycle's balance for each W atom, to two figures, without traces but with side reactions, which an endless supply of gas can make huge": "33 WCl6(g) + 34 SiH3Cl(g) → WSi2(s) + 30 WCl5(g) + 2.1 WCl4(g) + 2.2 SiCl4(g) + 0.29 SiHCl3(g) + 0.37 SiH2Cl2(g) + 29 SiCl2(g) + 0.5 Cl2(g) + 48 H2(g) + 4 HCl(g)", "doubt": "For its gases to leave at 350 °C, the model's crowding has to weaken their binding: WCl4's by at least 3.1 eV and Cl2's by at least 2.7 eV. On a real face they may stay, or react in another way.", "route": "One closed route along that cycle's net flows, for one unit of WSi2. Others run beside it, so its net reaction needn't be the balance.", "net": {"reaction": "WCl6(g) + 10 SiH3Cl(g) → WSi2(s) + 8 SiCl2(g) + 15 H2(g)", "electronic energy, and free energy at 200, 300 and 400 °C with each gas at 1 bar, in eV": {"rev-vdW-DF2": [5.89, -2.23, -3.73, -5.25], "r²SCAN+rVV10": [8.38, 0.27, -1.23, -2.75], "optB88-vdW": [6.61, -1.51, -3.01, -4.53], "RPBE": [5.99, -2.12, -3.63, -5.15]}, "agreement": "The functionals agree on the sign at 300 °C, where they differ by up to 2.50 eV, or 86% of its mean size.", "by_other_methods": {"about": "Enthalpy at 298 K, partly from measurement. The gases and the solid's free atoms are in each method, in Gaussians, with rev-vdW-DF2's vibrations. The atoms condense by their elements' measured enthalpies of sublimation (CRC Handbook, 2000), and a compound forms from its elements in rev-vdW-DF2. It has no spin–orbit coupling, whose lowering of a heavy atom would put deposition further downhill. No rate or simulation uses it. Against the tabulated enthalpies of 12 reductions of gaseous halides and oxides by H₂, the mean absolute error was 0.46 eV (20% of the mean size) in ωB97M-V, 0.55 (23%) in ωB97M(2) and 0.35 (15%) in CCSD(T). So ωB97M-V missed our pass mark (0.5 eV and 15%). On the 26 reactions by which the slabs' methods were checked, the mean absolute error was 0.72 eV (21% of the mean size) in ωB97M-V, 0.85 (25%) in ωB97M(2) and 0.32 (9.4%) in CCSD(T). On the 3 that burn ligands, the mean absolute error was 1.68 eV (2.7% of the mean size) in ωB97M-V, 1.68 (2.7%) in ωB97M(2) and 0.32 (2.1%) in CCSD(T) (on the 1 that gave a value). No scored case had Rh or Ir.", "enthalpy_at_25_°C_eV": {"CCSD(T)": 5.58, "ωB97M-V": 4.69, "ωB97M(2)": 6.1}}}, "doses": [{"dose": "WCl6", "sum": "WCl6(g) + 3 Si* → W(s) + 3 SiCl2(g)", "steps": [{"step": "WCl6(g) → WCl6*", "rev-vdW-DF2": [-2.27, 0.0, 3.6, 3.6, 3.5], "r²SCAN+rVV10": [-2.83, 0.0, 3.6, 3.6, 3.5], "optB88-vdW": [-2.41, 0.0, 3.6, 3.6, 3.5], "RPBE": [-1.3, 0.0, 3.6, 3.6, 3.5]}, {"step": "WCl6* → WCl5* + Cl*", "rev-vdW-DF2": [-1.6, 0.03, 12.2, 12.3, 12.3], "r²SCAN+rVV10": [-1.64, 0.01, 12.4, 12.4, 12.4], "optB88-vdW": [-1.46, 0.02, 12.3, 12.4, 12.4], "RPBE": [-1.09, 0.0, 12.9, 12.9, 12.8], "bonds_at_the_saddle": "W–Cl 3.24 Å", "log10_prefactor": 12.5}, {"step": "WCl5* → WCl2* + 3 Cl*", "note": "In DFT further bonds parted beyond its top. No minimum was found for WCl4*, whose pieces stand for it.", "rev-vdW-DF2": [-3.22, 0.1, 11.9, 12.1, 12.2], "r²SCAN+rVV10": [-3.45, 0.07, 12.1, 12.3, 12.4], "optB88-vdW": [-3.14, 0.08, 12.0, 12.2, 12.3], "RPBE": [-3.73, 0.0, 13.0, 13.1, 13.1], "bonds_at_the_saddle": "W–Cl 3.26 Å", "log10_prefactor": 12.9}, {"step": "WCl2* → WCl* + Cl*", "rev-vdW-DF2": [-0.38, 0.02, 12.2, 12.3, 12.3], "r²SCAN+rVV10": [-0.39, 0.02, 12.2, 12.3, 12.3], "optB88-vdW": [-0.41, 0.01, 12.4, 12.4, 12.4], "RPBE": [-0.55, 0.0, 12.8, 12.7, 12.7], "bonds_at_the_saddle": "W–Cl 2.98 Å", "log10_prefactor": 12.5}, {"step": "WCl* → W* + Cl*", "rev-vdW-DF2": [0.96, 1.38, -2.3, 0.3, 2.1], "r²SCAN+rVV10": [1.02, 1.53, -3.9, -1.0, 1.0], "optB88-vdW": [0.95, 1.37, -2.2, 0.3, 2.1], "RPBE": [0.99, 1.49, -3.5, -0.7, 1.2], "bonds_at_the_saddle": "W–Cl 3.04 Å", "log10_prefactor": 12.4}, {"step": "Cl* + Si* → SiCl*", "times": "3", "rev-vdW-DF2": [0.58, 0.9, 2.6, 4.3, 5.5], "r²SCAN+rVV10": [0.56, 0.95, 2.1, 3.9, 5.1], "optB88-vdW": [0.51, 0.86, 3.1, 4.7, 5.8], "RPBE": [0.59, 0.98, 1.8, 3.6, 4.9], "bonds_at_the_saddle": "Si–Cl 2.27 Å", "log10_prefactor": 12.2}, {"step": "SiCl* + Cl* → SiCl2*", "times": "3", "rev-vdW-DF2": [0.26, 0.55, 6.5, 7.6, 8.3], "r²SCAN+rVV10": [0.29, 0.65, 5.5, 6.7, 7.5], "optB88-vdW": [0.25, 0.57, 6.3, 7.4, 8.1], "RPBE": [0.37, 0.7, 5.0, 6.3, 7.2], "bonds_at_the_saddle": "Cl–Si 2.30 Å", "log10_prefactor": 12.4}, {"step": "SiCl2* → SiCl2(g)", "times": "3", "rev-vdW-DF2": [2.21, 2.21, -5.4, -1.5, 1.2], "r²SCAN+rVV10": [2.61, 2.61, -9.7, -5.1, -1.8], "optB88-vdW": [2.17, 2.17, -5.0, -1.2, 1.4], "RPBE": [1.48, 1.48, 2.4, 4.9, 6.7], "log10_prefactor": 17.9}, {"step": "W* → W(s)", "reaction_energy_eV": {"rev-vdW-DF2": -1.45, "r²SCAN+rVV10": -1.53, "optB88-vdW": -1.44, "RPBE": -1.31}}]}, {"dose": "SiH3Cl", "sum": "W(s) + 10 SiH3Cl(g) → WSi2(s) + 5 SiCl2(g) + 15 H2(g) + 3 Si*", "steps": [{"step": "SiH3Cl(g) → SiH3Cl*", "times": "10", "rev-vdW-DF2": [-0.34, 0.0, 5.0, 5.0, 4.9], "r²SCAN+rVV10": [-0.35, 0.0, 5.0, 5.0, 4.9], "optB88-vdW": [-0.39, 0.0, 5.0, 5.0, 4.9], "RPBE": [0.14, 0.14, 1.0, 1.5, 1.9]}, {"step": "SiH3Cl* → SiH2Cl* + H*", "times": "10", "rev-vdW-DF2": [-1.18, 0.29, 9.0, 9.4, 9.6], "r²SCAN+rVV10": [-1.35, 0.32, 8.6, 9.1, 9.4], "optB88-vdW": [-1.16, 0.38, 8.1, 8.6, 9.0], "RPBE": [-1.19, 0.31, 8.8, 9.2, 9.5], "bonds_at_the_saddle": "Si–H 1.56 Å", "log10_prefactor": 11.9}, {"step": "SiH2Cl* → SiHCl* + H*", "times": "10", "rev-vdW-DF2": [-0.41, 0.5, 7.1, 7.9, 8.5], "r²SCAN+rVV10": [-0.52, 0.57, 6.4, 7.3, 8.0], "optB88-vdW": [-0.33, 0.57, 6.4, 7.4, 8.0], "RPBE": [-0.25, 0.59, 6.1, 7.1, 7.8], "bonds_at_the_saddle": "Si–H 1.62 Å", "log10_prefactor": 12.3}, {"step": "SiHCl* → SiH* + Cl*", "times": "5", "rev-vdW-DF2": [-0.32, 0.24, 9.9, 10.3, 10.6], "r²SCAN+rVV10": [-0.38, 0.3, 9.3, 9.8, 10.2], "optB88-vdW": [-0.31, 0.27, 9.6, 10.0, 10.4], "RPBE": [-0.35, 0.26, 9.7, 10.2, 10.5], "bonds_at_the_saddle": "Si–Cl 2.27 Å", "log10_prefactor": 12.4}, {"step": "SiHCl* → SiCl* + H*", "times": "5", "rev-vdW-DF2": [-0.16, 0.59, 6.9, 7.9, 8.6], "r²SCAN+rVV10": [-0.2, 0.67, 6.1, 7.2, 8.1], "optB88-vdW": [-0.15, 0.64, 6.4, 7.5, 8.3], "RPBE": [-0.23, 0.61, 6.7, 7.8, 8.5], "bonds_at_the_saddle": "Si–H 2.00 Å", "log10_prefactor": 13.1}, {"step": "SiCl* + Cl* → SiCl2*", "times": "5", "values": "as above"}, {"step": "SiCl2* → SiCl2(g)", "times": "5", "values": "as above"}, {"step": "SiH* → Si* + H*", "times": "5", "rev-vdW-DF2": [-0.42, 0.31, 10.1, 10.7, 11.0], "r²SCAN+rVV10": [-0.38, 0.47, 8.4, 9.3, 9.8], "optB88-vdW": [-0.35, 0.35, 9.7, 10.3, 10.7], "RPBE": [-0.48, 0.28, 10.4, 10.9, 11.2], "bonds_at_the_saddle": "Si–H 2.09 Å", "log10_prefactor": 13.4}, {"step": "1/2 W(s) + Si* → 1/2 WSi2(s)", "times": "2", "reaction_energy_eV": {"rev-vdW-DF2": -0.52, "r²SCAN+rVV10": -0.62, "optB88-vdW": -0.48, "RPBE": -0.51}}, {"step": "2 H* → H2*", "times": "15", "rev-vdW-DF2": [1.08, 1.73, -4.5, -1.4, 0.8], "r²SCAN+rVV10": [1.31, 1.92, -6.5, -3.0, -0.6], "optB88-vdW": [1.08, 1.8, -5.2, -2.0, 0.3], "RPBE": [1.06, 1.8, -5.1, -1.9, 0.3], "bonds_at_the_saddle": "H–H 0.95 Å", "log10_prefactor": 13.8}, {"step": "H2* → H2(g)", "times": "15", "rev-vdW-DF2": [0.06, 0.06, 11.3, 11.2, 11.2], "r²SCAN+rVV10": [0.06, 0.06, 11.4, 11.3, 11.2], "optB88-vdW": [0.08, 0.08, 11.1, 11.1, 11.1], "RPBE": [-0.02, 0.0, 12.2, 12.0, 11.8], "log10_prefactor": 11.8}]}]}, "competing_reactions": {"fastest_steps_of_each_reactant_and_ligand": {"WCl6*": [{"step": "WCl6* → WCl5* + Cl*", "values": "as above"}, {"step": "WCl6* + SiH3* → WCl5* + SiH3Cl*", "note": "Its lowest proposed path had no saddle. Any further barrier is the height of a pose on that path over the lowest one.", "rev-vdW-DF2": [-0.33, 0.17, 9.2, 9.5, 9.7], "r²SCAN+rVV10": [-0.21, 0.11, 9.8, 10.0, 10.1], "optB88-vdW": [-0.19, 0.28, 8.0, 8.5, 8.8], "RPBE": [0.21, 0.29, 7.9, 8.4, 8.7], "log10_prefactor": 11.0}, {"step": "WCl6* + Si* → WCl5* + SiCl*", "rev-vdW-DF2": [-1.02, 0.76, 4.7, 6.1, 7.1], "r²SCAN+rVV10": [-1.08, 0.78, 4.5, 6.0, 7.0], "optB88-vdW": [-0.95, 0.7, 5.4, 6.7, 7.6], "RPBE": [-0.5, 0.72, 5.1, 6.5, 7.4], "bonds_at_the_saddle": "W–Cl 4.19 Å, Cl–Si 2.25 Å", "log10_prefactor": 12.8}, {"step": "WCl6* → WCl6(g)", "rev-vdW-DF2": [2.27, 2.27, -7.6, -3.6, -0.8], "r²SCAN+rVV10": [2.83, 2.83, -13.6, -8.5, -5.0], "optB88-vdW": [2.41, 2.41, -9.2, -4.9, -1.9], "RPBE": [1.3, 1.3, 2.7, 4.9, 6.4], "log10_prefactor": 16.3}], "SiH3Cl*": [{"step": "SiH3Cl* → SiH3Cl(g)", "rev-vdW-DF2": [0.34, 0.34, 11.9, 12.3, 12.6], "r²SCAN+rVV10": [0.35, 0.35, 11.8, 12.2, 12.5], "optB88-vdW": [0.39, 0.39, 11.3, 11.8, 12.1], "RPBE": [-0.14, 0.0, 13.0, 13.1, 13.1], "log10_prefactor": 15.2}, {"step": "SiH3Cl* → SiH2Cl* + H*", "values": "as above"}, {"step": "SiH3Cl* → SiH3* + Cl*", "rev-vdW-DF2": [-1.28, 0.27, 8.7, 9.1, 9.4], "r²SCAN+rVV10": [-1.43, 0.32, 8.1, 8.7, 9.0], "optB88-vdW": [-1.26, 0.34, 7.9, 8.5, 8.9], "RPBE": [-1.3, 0.45, 6.7, 7.5, 8.0], "bonds_at_the_saddle": "Si–Cl 2.26 Å", "log10_prefactor": 11.5}]}, "the_precursor_alone": {"about": "One dose and purge of the precursor on the clean face at 400 °C, in rev-vdW-DF2's simulation.", "gases_given_off_less_taken_up_per_nm2": {"WCl6(g)": -40, "WCl5(g)": 37, "SiCl2(g)": 6.7, "Cl2(g)": 4.3, "SiCl4(g)": 3.3, "WCl4(g)": 2.8}, "left_on_each_nm2": {"Cl*": 8.0}, "doubt": "For its gases to leave at 400 °C, the model's crowding has to weaken their binding: Cl2's by at least 2.6 eV and WCl4's by at least 2.9 eV. On a real face they may stay, or react in another way.", "one_of_its_routes": "WCl6(g) → WCl5(g) + 1/2 Cl2(g)", "steps": [{"step": "WCl6(g) → WCl6*", "values": "as above"}, {"step": "WCl6* → WCl5* + Cl*", "values": "as above"}, {"step": "WCl5* → WCl5(g)", "rev-vdW-DF2": [2.9, 2.9, -11.9, -6.7, -3.0], "r²SCAN+rVV10": [3.2, 3.2, -15.0, -9.3, -5.3], "optB88-vdW": [2.88, 2.88, -11.7, -6.5, -2.9], "RPBE": [1.32, 1.32, 5.0, 7.2, 8.8], "log10_prefactor": 18.8}, {"step": "2 Cl* → Cl2(g)", "times": "1/2", "note": "No minimum was found for Cl2*, whose pieces stand for it.", "rev-vdW-DF2": [4.8, 4.8, -35.3, -26.5, -20.4], "r²SCAN+rVV10": [5.24, 5.24, -40.0, -30.4, -23.7], "optB88-vdW": [4.87, 4.87, -36.0, -27.1, -20.9], "RPBE": [4.39, 4.39, -30.9, -22.9, -17.3], "log10_prefactor": 15.7}]}, "by_thermodynamics": {"about": "Each reactant's most favourable overall reaction by itself or with the film, whatever its rate, among the calculated solids and this network's gases, by rev-vdW-DF2's free energy at 300 °C.", "WCl6": {"reaction": "3/4 WSi2(s) + WCl6(g) → 7/4 W(s) + 3/2 SiCl4(g)", "electronic energy, and free energy at 200, 300 and 400 °C with each gas at 1 bar, in eV": {"rev-vdW-DF2": [-2.45, -2.86, -2.95, -3.03], "r²SCAN+rVV10": [-2.82, -3.24, -3.32, -3.4], "optB88-vdW": [-2.51, -2.92, -3.01, -3.09], "RPBE": [-2.68, -3.1, -3.18, -3.26]}, "agreement": "The functionals agree on the sign at 300 °C, where they differ by up to 0.37 eV, or 12% of its mean size."}, "SiH3Cl": {"reaction": "SiH3Cl(g) → 3/4 Si(s) + 1/4 SiCl4(g) + 3/2 H2(g)", "electronic energy, and free energy at 200, 300 and 400 °C with each gas at 1 bar, in eV": {"rev-vdW-DF2": [-0.21, -0.53, -0.59, -0.65], "r²SCAN+rVV10": [-0.18, -0.5, -0.56, -0.62], "optB88-vdW": [-0.17, -0.5, -0.56, -0.62], "RPBE": [-0.01, -0.33, -0.39, -0.45]}, "agreement": "The functionals agree on the sign at 300 °C, where they differ by up to 0.20 eV, or 38% of its mean size."}}, "decomposition_in_the_gas": {"method": "Single points in Gaussian bases in our DFT code, on PBE0-D3(BJ) structures, for the single steps that a search with the learned potential OrbMol-v2 found likeliest. Saddles have transition-state theory's rates, and bonds that break without one a ceiling, from rejoining at every collision. The rates are for 10 Pa of the vapour in 100 Pa of N2, and are forward ones alone, so less is lost where the products rejoin. Surfaces, chains and routes of several steps aren't counted, and can be far faster. Against 5 measured rates of silanes' and aluminium alkyls' eliminations at high pressure, the rates were off by a mean factor of 18.1 in ωB97M-V, 19.8 in PBE0-D3(BJ) and 86.0 in r²SCAN-D4. As free-energy barriers, in ωB97M-V, 8 differences between them of over 0.2 eV (0.68 on average) were 29% off, and 100% had the right sign. So ωB97M-V missed our pass mark (tenfold, with differences under 50% off and 85% right in sign). No transition metal's rate was checked, nor the slowing at low pressure. These rates aren't in the simulation.", "WCl6": {"fastest_at_400_°C": "WCl6 → WCl5 + Cl", "log10 of a ceiling on the calculated channels' forward rate per second at 200, 300 and 400 °C": {"ωB97M-V": [-2.4, 0.5, 2.3], "PBE0-D3(BJ)": [-5.5, -1.7, 0.7], "r²SCAN-D4": [-8.5, -4.0, -1.0], "ωB97M(2)": [-4.7, -1.1, 1.1], "CCSD(T)": [-3.7, -0.4, 1.6]}}, "SiH3Cl": {"fastest_at_400_°C": "SiH3Cl → SiHCl + H2", "log10 of the calculated channels' forward rate per second at 200, 300 and 400 °C": {"ωB97M-V": [-16.1, -11.2, -7.7], "PBE0-D3(BJ)": [-14.9, -10.2, -6.9], "r²SCAN-D4": [-14.4, -9.8, -6.6], "ωB97M(2)": [-17.2, -12.1, -8.5], "CCSD(T)": [-16.5, -11.5, -8.0]}}}}, "simulated_growth": {"about": "Simulated every 25 °C. Growth is the metal's atoms a nm² in the last cycle, and counts from 0.15. It's unlimited, as in chemical vapour deposition, if it's over 30 or if a dose of the precursor by itself still deposits over a quarter as much after 200 to 1,900 s of it, on the shared steps, which lack any traps or routes that this cycle's add. That deposit may then still be changing, by tenfold or more. What one reactant deposits otherwise is named at about that share, and etching is a net loss of the metal. Such rates assume an endless supply of gas. Self-limited growth needn't be saturated, since the cycle may clear the residues that stop a reactant by itself. A window is where growth is self-limited, the metal's share of the deposit is within 9 at.% of the film's, the precursor doesn't go on depositing with its residues, and no foreign solid is named. One is named only if it's favoured at the end of every dose (in unlimited growth, of the precursor's), among the elements and the incomplete set of compounds, nearly all binary, that were calculated. The face also has to hold over one atom a nm² of each of its foreign elements, even if only in whole ligands, so a solid may be favoured within a window too. Of several, the one that gains most for each of its atoms is named, though another may be more stable. All four functionals put every checked deposition from a halide, a carbonyl or RuO4 too far uphill, by about half of its enthalpy's mean size, so a lack of growth, or etching, may be false even where they agree.", "doubt": "Up to 400 °C the film is etched as WCl4 in only some functionals (325 to 400 °C in RPBE), so that may be their error. Whether the film grows up to 400 °C in rev-vdW-DF2 is reversed if a metal atom can join or leave the film with one halogen, as at a kink. In rev-vdW-DF2 at 250 to 400 °C a dose converts or removes nearly all of the main solid in the one layer within reach, so with a deeper reach it might go on. Near or below the simulated amounts of Cl* and Si*, DFT's layers rebuild the face or react, so their saturation is unsure, and a real face may go on reacting. Whether rev-vdW-DF2 has a window rests on which adsorbates are assumed to crowd each other.", "rev-vdW-DF2": {"outcomes": {"50 °C": "no growth of WSi2, with solid WCl3 favoured", "75 to 100 °C": "no growth of WSi2, with solid WCl2 favoured", "125 °C": "no growth of WSi2, with solid WCl3 favoured", "150 °C": "no growth of WSi2, with solid WCl2 favoured", "175 to 225 °C": "no growth of WSi2", "250 to 275 °C": "no growth of WSi2; a dose converts or removes nearly all of the main solid within reach, so the amounts may depend on that assumed depth", "300 to 500 °C": "self-limited growth; a dose converts or removes nearly all of the main solid within reach, so the amounts may depend on that assumed depth", "525 to 650 °C": "etching; a dose converts or removes nearly all of the main solid within reach, so the amounts may depend on that assumed depth"}, "°C": [100, 150, 200, 250, 300, 350, 400], "W in a cycle": [0, 0, 0, 0, 0.79, 1.6, 2.9], "Si in a cycle": [0, 0, 0, 0, 1.6, 3.3, 5.8], "W from the precursor alone": [0, 0, 0, 0, 0, -0.0059, -0.21], "where_the_film_loses_almost_only_Si,_which_can't_last": "50 to 75 °C", "at_275_°C_where_the_cycles_give_no_growth": {"left_on_each_nm2": {"Si*": 9.0, "Cl*": 4.8, "H*": 2.8}, "most_limiting_step": "SiCl2* → SiCl2(g), in the dose and purge of SiH3Cl. Its barrier on the bare face is 2.21 eV. Made ten times faster both ways, it raises the growth a few cycles later from 0.016 to 0.73, the most of 22 tried that pile up no residue. Over the last 20 of 200 more cycles the mean growth is 0.73 with that haste, and 0.016 without."}}, "r²SCAN+rVV10": {"outcomes": {"50 to 75 °C": "no growth of WSi2, with solid WCl4 favoured", "100 to 150 °C": "no growth of WSi2, with solid WCl3 favoured", "175 °C": "no growth of WSi2, with solid WCl2 favoured", "200 to 300 °C": "no growth of WSi2", "325 to 400 °C": "no growth of WSi2; a dose converts or removes nearly all of the main solid within reach, so the amounts may depend on that assumed depth", "425 to 450 °C": "self-limited growth; a dose converts or removes nearly all of the main solid within reach, so the amounts may depend on that assumed depth", "475 to 525 °C": "no growth of WSi2; a dose converts or removes nearly all of the main solid within reach, so the amounts may depend on that assumed depth", "550 to 650 °C": "etching; a dose converts or removes nearly all of the main solid within reach, so the amounts may depend on that assumed depth"}, "°C": [100, 150, 200, 250, 300, 350, 400], "W in a cycle": [0, 0, 0, 0, 0, -0.025, 0.14], "Si in a cycle": [-0.12, 0, 0, 0, 0, -0.05, 0.28], "W from the precursor alone": [0, 0, 0, 0, 0, 0, -0.024], "still_changing_in_the_last_cycle": "125 °C", "where_the_film_loses_almost_only_Si,_which_can't_last": "75 to 100 °C", "at_400_°C_where_the_cycles_give_no_growth": {"left_on_each_nm2": {"Si*": 14, "Cl*": 4.4, "H*": 1.1}, "most_limiting_step": "SiH3Cl* → SiH2Cl* + H*, in the dose and purge of SiH3Cl. Its barrier on the bare face is 0.32 eV. Made ten times faster both ways, it raises the growth a few cycles later from 0.14 to 0.49, the most of 21 tried that pile up no residue. Over the last 20 of 200 more cycles the mean growth is 0.49 with that haste, and 0.14 without."}}, "optB88-vdW": {"outcomes": {"50 °C": "no growth of WSi2", "75 to 125 °C": "no growth of WSi2, with solid WCl4 favoured", "150 °C": "no growth of WSi2, with solid WCl3 favoured", "175 °C": "no growth of WSi2, with solid WCl2 favoured", "200 to 250 °C": "no growth of WSi2", "275 to 300 °C": "no growth of WSi2; a dose converts or removes nearly all of the main solid within reach, so the amounts may depend on that assumed depth", "325 to 525 °C": "self-limited growth; a dose converts or removes nearly all of the main solid within reach, so the amounts may depend on that assumed depth", "550 to 650 °C": "etching; a dose converts or removes nearly all of the main solid within reach, so the amounts may depend on that assumed depth"}, "°C": [100, 150, 200, 250, 300, 350, 400], "W in a cycle": [0, 0, 0, 0, 0.079, 1.6, 2.7], "Si in a cycle": [0, 0, 0, 0, 0.16, 3.2, 5.4], "W from the precursor alone": [0, 0, 0, 0, 0, 0, -0.07], "where_the_film_loses_almost_only_Si,_which_can't_last": "75 °C", "at_300_°C_where_the_cycles_give_no_growth": {"left_on_each_nm2": {"Si*": 11, "Cl*": 4.8, "H*": 2.7}, "most_limiting_step": "SiCl2* → SiCl2(g), in the dose and purge of SiH3Cl. Its barrier on the bare face is 2.17 eV. Made ten times faster both ways, it raises the growth a few cycles later from 0.079 to 0.99, the most of 24 tried that pile up no residue. Over the last 20 of 200 more cycles the mean growth is 0.99 with that haste, and 0.079 without."}}, "RPBE": {"outcomes": {"50 to 125 °C": "no growth of WSi2", "150 °C": "no growth of WSi2, with solid WCl2 favoured", "175 to 300 °C": "no growth of WSi2", "325 to 400 °C": "etching", "425 to 650 °C": "etching; a dose converts or removes nearly all of the main solid within reach, so the amounts may depend on that assumed depth"}, "°C": [100, 150, 200, 250, 300, 350, 400], "W in a cycle": [0, 0, 0, -0.0055, -0.095, -0.36, -2.1], "Si in a cycle": [-0.014, 0, 0, -0.011, -0.19, -0.73, -4.2], "W from the precursor alone": [0, 0, 0, 0, -0.045, "etches all within reach", "etches all within reach"], "where_the_film_loses_almost_only_Si,_which_can't_last": "100 to 125 °C", "at_300_°C_where_the_cycles_give_no_growth": {"left_on_each_nm2": {"Cl*": 4.8, "H*": 1.6}}}, "rev-vdW-DF2, if every adsorbate crowds every other": {"50 to 175 °C": "no growth of WSi2, with solid WCl4 favoured", "200 to 350 °C": "no growth of WSi2, with solid WCl3 favoured", "375 to 425 °C": "etching", "450 °C": "etching; a dose converts or removes nearly all of the main solid within reach, so the amounts may depend on that assumed depth", "475 °C": "self-limited growth; a dose converts or removes nearly all of the main solid within reach, so the amounts may depend on that assumed depth", "500 to 650 °C": "etching; a dose converts or removes nearly all of the main solid within reach, so the amounts may depend on that assumed depth"}, "rev-vdW-DF2, if a metal atom can join or leave the film with one halogen, as at a kink": {"50 °C": "no growth of WSi2", "75 to 100 °C": "etching", "125 to 650 °C": "etching; a dose converts or removes nearly all of the main solid within reach, so the amounts may depend on that assumed depth"}}, "one_simulated_cycle": {"about": "Cycle 4 of rev-vdW-DF2's simulation at 350 °C, on each nm². Only the largest amounts are given.", "doses": [{"dose": "WCl6", "gases_given_off_less_taken_up": {"WCl6(g)": -53, "WCl5(g)": 48, "SiCl2(g)": 22, "WCl4(g)": 3.4, "SiCl4(g)": 3.3, "Cl2(g)": 0.82, "HCl(g)": 0.8}, "left_after_its_purge": {"Cl*": 9.4}, "change_in_solids": {"W(s)": 6.6, "WSi2(s)": -5.0}}, {"dose": "SiH3Cl", "gases_given_off_less_taken_up": {"H2(g)": 79, "SiH3Cl(g)": -56, "SiCl2(g)": 26, "HCl(g)": 5.7, "SiH2Cl2(g)": 0.6, "SiHCl3(g)": 0.46, "SiCl4(g)": 0.33}, "left_after_its_purge": {"Si*": 15, "Cl*": 3.1, "H*": 0.81}, "change_in_solids": {"W(s)": -6.6, "WSi2(s)": 6.6}}]}, "simulated_window_up_to_400_°C": {"rev-vdW-DF2": "300 to 400 °C", "r²SCAN+rVV10": "none", "optB88-vdW": "325 to 400 °C", "RPBE": "none", "agreement": "The functionals disagree on whether there is one.", "rev-vdW-DF2, if every adsorbate crowds every other": "none", "rev-vdW-DF2, if a metal atom can join or leave the film with one halogen, as at a kink": "none", "caveat": "Within rev-vdW-DF2's window, a long dose of the precursor by itself favours solid WCl3. It might go on decomposing on that solid, which the model can't show, so a real window may end far lower.", "solids_within_a_cycle": "At 350 °C rev-vdW-DF2 favours solid WCl3 after WCl6, by 0.12 eV an atom. The model keeps such atoms on top, for another dose to remove, so a real film may be less pure, or that solid."}}